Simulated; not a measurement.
{"formula": "K3PO4·7H2O", "space_group": "P2_1", "property": "relaxed structure and formation energy", "method": {"name": "r²SCAN", "program": "dft", "known_error": "On oxides and halides in our tests, it missed measured formation enthalpies by 0.07 eV per atom and volumes by 1% on average. Its competing phases and elements may have used one too. Put on one zero, their energies agreed within 0.13 meV per atom in nine of ten, but about one magnetic run in fifty ended in another state."}, "notes": ["The hull is built from a list of measured and predicted phases of these elements, in the same method. Most of those were relaxed by a learned potential and then loosely by DFT, which in a few left the potential's cell as it was.", "The formation energy leaves out zero-point energy, which matters with so much hydrogen.", "A label such as K1 counts that element's sites, in the structure's order.", "The formation energy is relative to bcc K, H₂ molecules, black P (measured enthalpies usually start from red P or else from white P, which lies higher) and O₂ molecules.", "Our list of phases has no other structure of this formula, so none was compared.", "The gap in r²SCAN is typically 20 to 30% too narrow, by our tests."], "structure": {"cell": {"a": 7.838, "b": 9.311, "c": 8.428, "beta": 108.93}, "sites": [["K", "2a", 0.0265, 0, 0.3161], ["K", "2a", 0.0745, 0.1273, 0.7673], ["K", "2a", 0.3545, 0.6045, 0.1241], ["H", "2a", 0.0389, 0.3237, 0.4142], ["H", "2a", 0.0749, 0.7786, 0.9373], ["H", "2a", 0.1155, 0.2027, 0.1343], ["H", "2a", 0.1596, 0.7684, 0.6055], ["H", "2a", 0.2629, 0.3481, 0.3466], ["H", "2a", 0.2942, 0.4724, 0.4783], ["H", "2a", 0.3314, 0.9692, 0.9906], ["H", "2a", 0.3251, 0.8467, 0.8569], ["H", "2a", 0.3423, 0.2987, 0.9523], ["H", "2a", 0.3505, 0.4163, 0.8166], ["H", "2a", 0.3437, 0.1025, 0.5137], ["H", "2a", 0.3471, 0.7865, 0.4594], ["H", "2a", 0.3666, 0.9618, 0.6243], ["H", "2a", 0.4026, 0.8792, 0.3313], ["P", "2a", 0.4749, 0.1493, 0.2479], ["O", "2a", 0.0053, 0.6948, 0.9499], ["O", "2a", 0.0311, 0.7607, 0.5377], ["O", "2a", 0.2122, 0.4413, 0.3671], ["O", "2a", 0.2667, 0.8816, 0.9369], ["O", "2a", 0.2781, 0.381, 0.8851], ["O", "2a", 0.311, 0.1772, 0.3085], ["O", "2a", 0.3103, 0.8102, 0.3402], ["O", "2a", 0.3275, 0.0619, 0.6156], ["O", "2a", 0.3899, 0.776, 0.6928], ["O", "2a", 0.412, 0.1394, 0.0549], ["O", "2a", 0.4337, 0.5066, 0.6766]], "relaxed_in": "r²SCAN", "before_relaxation": {"source": "a measured one, of the deuterated compound, from the Crystallography Open Database", "space_group": "P2_1", "cell": {"a": 7.832, "b": 9.341, "c": 8.447, "beta": 108.73}, "sites": [["K", "2a", 0.0287, 0, 0.3148], ["K", "2a", 0.0745, 0.1265, 0.7656], ["K", "2a", 0.3554, 0.6031, 0.1234], ["H", "2a", 0.023, 0.3183, 0.432], ["H", "2a", 0.064, 0.7695, 0.942], ["H", "2a", 0.091, 0.1995, 0.11], ["H", "2a", 0.134, 0.7739, 0.593], ["H", "2a", 0.259, 0.3685, 0.342], ["H", "2a", 0.276, 0.4655, 0.45], ["H", "2a", 0.318, 0.9465, 0.994], ["H", "2a", 0.321, 0.8475, 0.858], ["H", "2a", 0.327, 0.3215, 0.93], ["H", "2a", 0.328, 0.4235, 0.82], ["H", "2a", 0.334, 0.0935, 0.527], ["H", "2a", 0.347, 0.797, 0.436], ["H", "2a", 0.368, 0.9855, 0.623], ["H", "2a", 0.387, 0.8665, 0.337], ["P", "2a", 0.4749, 0.1513, 0.2474], ["O", "2a", 0.0058, 0.6933, 0.9531], ["O", "2a", 0.0327, 0.7588, 0.5367], ["O", "2a", 0.2131, 0.4449, 0.366], ["O", "2a", 0.2643, 0.883, 0.9376], ["O", "2a", 0.2747, 0.3815, 0.8828], ["O", "2a", 0.3108, 0.1788, 0.3073], ["O", "2a", 0.3113, 0.8096, 0.3372], ["O", "2a", 0.3276, 0.0627, 0.6157], ["O", "2a", 0.3906, 0.7775, 0.6936], ["O", "2a", 0.4126, 0.1414, 0.0551], ["O", "2a", 0.4333, 0.5095, 0.6772]]}}, "values": {"formation_energy_eV_per_atom": -1.439, "energy_above_hull_meV_per_atom": 0, "cohesive_energy_eV_per_atom": 3.85, "band_gap_eV": 5.19, "gap_is_direct": true, "least_direct_gap_eV": 5.19, "density_g_per_cm3": 1.93, "volume_Å3_per_atom": 10.03, "magnetic_order": "none", "dimensions_of_bonding": 3, "is_polar": true, "nearest_neighbours_Å": {"H–O": 0.98, "P–O": 1.54, "K–O": 2.68}, "neighbours": {"K1 and K3": "7 O at 2.68 to 3.04 Å", "K2": "8 O (7 at 2.73 to 2.95 and 1 at 3.32 Å) [1 more O at 3.88 Å]", "H1, H2, H3, H11, H12, H13 and H14": "1 O at 0.98 to 0.99 Å, facing 1 O at 1.76 to 1.89 Å (O–H···O 158 to 177°)", "H4, H5, H6, H7, H8, H9 and H10": "1 O at 0.98 to 0.99 Å, facing 1 O at 1.69 to 1.75 Å (O–H···O 166 to 174°)", "P": "4 O (1 at 1.54, 2 at 1.55 and 1 at 1.56 Å)", "O1, O2, O5 and O8": "2 H at 0.98 to 0.99 Å (108 to 109° apart) and 3 K at 2.68 to 2.90 Å", "O3 and O4": "2 H at 0.98 to 0.99 Å (104 to 108° apart) and 2 K at 2.77 to 3.04 Å (K–O–K 81 to 162°)", "O6": "1 P at 1.55 Å and 1 K at 2.79 Å", "O7": "2 H at 0.98 and 0.99 Å (104° apart) and 3 K (1 at 2.74, 1 at 2.80 and 1 at 3.32 Å, the nearest two 131° apart)", "O9 and O11": "1 P at 1.55 to 1.56 Å", "O10": "1 P at 1.54 Å and 2 K at 2.74 and 2.95 Å"}, "shortest_distances_of_other_pairs_Å": {"K–K": 3.58}, "lowest_mixture_of_other_formulas": [{"formula": "KOH·4H2O", "space_group": "P2_1/c", "share_of_atoms": 0.517, "formation_energy_eV_per_atom": -1.154, "structure_is_from": "the Materials Project"}, {"formula": "K2HPO4·6H2O", "space_group": "Cc", "share_of_atoms": 0.299, "formation_energy_eV_per_atom": -1.409, "structure_is_by_analogy": true}, {"formula": "K2HPO4", "space_group": "Pna2_1", "share_of_atoms": 0.184, "formation_energy_eV_per_atom": -2.211}], "energy_above_that_mixture_meV_per_atom": -14}, "measured": ["Measured at 100 K: a = 7.832 Å, b = 9.341 Å, c = 8.447 Å and β = 108.73° (Weil and Stöger, Acta Crystallographica E, 2020; COD 2243247). That crystal had deuterium in place of hydrogen. The relaxed volume is 0.6% smaller. In the measured cell, the relaxed fractional coordinates put every atom but H within 0.04 Å of its measured place, and every H within 0.28 Å. A measured place of H is often rough, above all where it was found with X-rays, which hardly see H and put it too near the atom that it is bonded to.", "Measured: volume 10.09 Å³/atom (100 K, diffraction)."], "notes_on_the_results": {"notes": ["DFT reaches this structure both by itself and after a learned potential has taken the relaxation's first steps. No distortion of lower symmetry was looked for, except any that an order of spins or orbitals brings, so the crystal may be unstable against one.", "The relaxed crystal is itself among the listed phases, and the Materials Project or the COD lists a sample in its space group.", "No moments survive from a start with parallel spins.", "The band gap is direct, at Γ."]}, "run_times": {"relaxation_and_ground_state": ["The learned potential PET-MAD, first guess at the structure, which DFT may not use (58 atoms): 26 s on 4 vCPUs (AMD EPYC).", "r²SCAN single point, 3 runs (58 atoms): from 19 s (16 k-points, spin-polarised) to 27 s (72 k-points) on 16 vCPUs (AMD EPYC), summing to 67 s.", "r²SCAN relaxation, 2 runs (58 atoms, 16 k-points): 27 s (8 steps) and 28 s (6 steps) on 16 vCPUs (AMD EPYC).", "r²SCAN single point with band energies, 2 runs (58 atoms, 16 k-points): 21 s (bands at 20 k-points) and 45 s (bands at 70 k-points) on 16 vCPUs (AMD EPYC).", "Together these used 52 vCPU-minutes."]}}